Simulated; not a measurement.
{"formula": "K2Mg(CO3)2·4H2O", "space_group": "P2_1/c", "property": "surface energy and band edges", "of": {"face": "(1 0 -2)", "termination": "H, with K at 0.36 Å beneath it as cut"}, "method": {"name": "r²SCAN+rVV10 on a slab, with HSE06 for the band edges that are marked so", "program": "dft", "known_error": "In our tests on ten faces, ionisation energies were on average 0.4 eV off in HSE06 and 0.8 in r²SCAN, and up to 1.1 and 1.7 too low (MgO), and seven faces' affinities 0.3 and 0.4 eV off on average, and up to 0.9 and 1.2; the surface energy is untested."}, "notes": ["The band edges are the crystal's own, and leave out the face's states in the gap.", "The cut breaks 9.2 K–O (2.74 to 2.97 Å) bonds per nm², besides 13.8 K–O (3.01 to 3.41 Å) contacts and 4.6 H···O (1.64 Å) hydrogen bonds, for the two new faces together.", "The slab is bare and stoichiometric. A learned potential (PET-OMat) chose its cut and starting positions, from which r²SCAN+rVV10 relaxed it, with its middle held. A reconstruction may have been missed.", "The remaining notes are on the crystal's structure and ground state.", "The gap in r²SCAN+rVV10 is typically 20 to 30% too narrow, by our tests."], "caution": "Some of these results are doubtful; see the notes after them.", "values": {"surface_energy_J_per_m2": 0.39, "ionisation_energy_eV": 5.32, "electron_affinity_eV": -0.12, "ionisation_energy_hse06_eV": 6.2, "electron_affinity_hse06_eV": -0.59, "filled_surface_states_above_valence_top_eV": 0.38, "tensile_surface_stress_averaged_over_directions_N_per_m": -0.1, "outer_atoms_move_out_from_slab_middle_A": {"H": -0.26}}, "structure": {"cell": {"a": 6.707, "b": 6.178, "c": 12.005, "beta": 113.11}, "sites": [["K", "4e", 0.2284, 0.1359, 0.318], ["Mg", "2a", 0, 0, 0], ["H", "4e", 0.1958, 0.6528, 0.3601], ["H", "4e", 0.2112, 0.7015, 0.9757], ["H", "4e", 0.3125, 0.1836, 0.5772], ["H", "4e", 0.4313, 0.0942, 0.1126], ["C", "4e", 0.2581, 0.6416, 0.174], ["O", "4e", 0.109, 0.7168, 0.4032], ["O", "4e", 0.1227, 0.7005, 0.6472], ["O", "4e", 0.2975, 0.1605, 0.0545], ["O", "4e", 0.3137, 0.5456, 0.2768], ["O", "4e", 0.3384, 0.5772, 0.0977]], "relaxed_in": "r²SCAN+rVV10", "starting_structure": "a calculated one from the Materials Project", "slab": {"atoms": 138, "thickness_A": 15.8, "surface_cell": {"a": 6.18, "b": 14.06, "gamma": 90.0}}}, "ground_state": {"method": "r²SCAN+rVV10", "program": "dft", "energy_above_hull_meV_per_atom": 0, "magnetic_order": "none"}, "notes_on_the_results": {"notes": ["The surface stress isn't converged with thickness: a thinner slab gives -0.3 N/m."]}, "run_times": {"this_property": ["The learned potential PET-OMat, first guess at the structure, which DFT may not use (46 atoms): 12 s on 4 vCPUs (Intel Xeon).", "The learned potential PET-OMat, screening and relaxations of candidate slabs, 4 runs: from 3.8 min (at most 128 atoms, 1 face) to 21 min (at most 200 atoms, 8 faces) on 16 vCPUs (Intel Xeon), summing to 39 min.", "r²SCAN+rVV10 relaxation in a fixed cell, 6 runs (6 k-points, cell with vacuum): from 26 s (92 atoms, 6 steps) to 86 s (138 atoms, 7 steps) on 16 vCPUs (AMD EPYC), summing to 4.7 min.", "r²SCAN+rVV10 single point, 12 runs: from 7 s (46 atoms, 32 k-points) to 60 s (138 atoms, 8 k-points, cell with vacuum) on 16 vCPUs (AMD EPYC), summing to 4.6 min.", "r²SCAN+rVV10 single point with band energies, 4 runs: from 5 s (46 atoms, 18 k-points, bands at 1 k-point) to 81 s (138 atoms, 8 k-points, bands at 14 k-points, cell with vacuum) on 16 vCPUs (AMD EPYC), summing to 3.4 min.", "r²SCAN+rVV10 single point with band energies (46 atoms, 12 k-points, bands at 1 k-point): 16 s on 4 vCPUs (AMD EPYC).", "HSE06 single point, 4 runs: from 13 s (46 atoms, 12 k-points) to 67 s (92 atoms, 4 k-points, cell with vacuum) on 16 vCPUs (AMD EPYC), summing to 2.5 min.", "Together these used 14 vCPU-hours.", "These runs were for 3 cuts of its faces together."]}}